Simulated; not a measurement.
{"formula": "EuIn2As2", "space_group": "P6_3/mmc", "property": "relaxed structure and ground state", "method": {"name": "RPBE", "program": "dft", "in_general": "The crystal is relaxed with density functional theory in a plane-wave PAW code, using RPBE, a GGA functional, with spin. DFT starts from a learned potential's guess (PET-MAD or PET-OMat) where that lies near the starting structure, and from the starting structure too where the guess goes far. A few collinear magnetic orders are tried wherever a moment survives, and the relaxation keeps the starting symmetry unless such an order lowers it. All this is at 0 K, for perfectly ordered crystals, without zero-point energy, spin–orbit coupling, a Hubbard U or long-range dispersion forces."}, "notes": ["Eu's 4f electrons are in the valence. Functionals often place such levels poorly, and we haven't tested RPBE on them."], "caution": "Some of these results are doubtful; see the notes after them.", "structure": {"cell": {"a": 4.334, "c": 18.259}, "sites": [["Eu", "2a", 0, 0, 0], ["In", "4f", "1/3", "2/3", 0.1711], ["As", "4f", "1/3", "2/3", 0.6046]], "relaxed_in": "RPBE", "starting_structure": "a measured one from the Crystallography Open Database", "before_relaxation": {"space_group": "P6_3/mmc", "cell": {"a": 4.207, "c": 17.889}, "sites": [["Eu", "2a", 0, 0, 0], ["In", "4f", "1/3", "2/3", 0.1727], ["As", "4f", "1/3", "2/3", 0.6075]]}}, "values": {"volume_Å3_per_atom": 29.71, "density_g_per_cm3": 5.94, "formation_energy_eV_per_atom": -0.588, "band_gap_eV": 0.0, "magnetic_order": "ferromagnetic", "net_spin_moment_μB_per_formula_unit": 6.98, "largest_atomic_spin_moment_μB": 6.83}, "measured": ["Measured at 90 K: a = 4.207 Å and c = 17.889 Å (Goforth et al., Inorganic Chemistry, 2008; COD 4306483). The relaxed volume is 8.3% larger. In the measured cell, the relaxed fractional coordinates put every atom within 0.06 Å of its measured place."], "notes_on_the_results": {"notes": ["Relaxed EuIn₂As₂: space group P6_3/mmc, 10 atoms in the primitive cell, 29.71 Å³ per atom, 5.94 g/cm³", "Neighbours: Eu has 6 As at 3.15 Å [EuAs₆ octahedron, angles 87 to 93°]. In has 3 As at 2.78 Å and 1 In at 2.88 Å [InAs₃, with angles of 102°]. As has 3 In at 2.78 Å and 3 Eu at 3.15 Å.", "Formation energy: −0.588 eV per atom, from hcp Eu (space group P6_3/mmc, ferromagnetic in RPBE; RPBE puts this form 24 meV per atom lower than bcc Eu), tetragonal In (space group I4/mmm) and grey As (space group R-3m).", "Magnetism: undecided, since the lowest states are too close to rank with confidence. One has opposed spins and no net moment, and the results here are for another, which is ferromagnetic, with a net moment of 6.98 μB per formula unit (μ₀M = 0.548 T). The moments within atomic spheres, whose radii are about 0.4 of each atom's shortest bond and so grow with it, are Eu 6.83 μB.", "This is the lowest state found from six collinear starts. On the structure relaxed from parallel spins, rougher runs with fewer k-points give the states these energies in meV per Eu, by the share of Eu–Eu pairs that are opposed: parallel, 0; none at 4.33 Å and half at 9.13 Å, +1.9; none at 4.33 Å and all at 9.13 Å, +3.0; 2/3 at 4.33 Å and none at 9.13 Å, +9.7. With the full k-points, and relaxed only where that promised a gain, the best other state of short period lies 3.1 meV per Eu higher. An order that turns over less often, as with two layers up and two down, or unevenly, as with one spin in four, lies closer to parallel spins, at +1.9 meV per Eu with the full k-points, but isn't counted as the best other state. The list leaves out further states, from +9.9 up.", "Band gap (RPBE): none, as the valence and conduction bands overlap, by at least 0.43 eV. The density of states at the Fermi level, averaged over about 0.1 eV, is 0.12 per eV per atom. Its spin polarisation is 79%, in favour of the majority spin."]}, "run_times": {"this_calculation": ["RPBE single point, 6 runs (spin-polarised): from 17 s (10 atoms, 128 k-points, light settings) to 1.7 min (10 atoms, 576 k-points) on 4 vCPUs (Intel Xeon), summing to 4.4 min.", "RPBE single point, 5 runs (spin-polarised): from 9 s (20 atoms, 64 k-points, light settings) to 32 s (10 atoms, 576 k-points) on 16 vCPUs, summing to 85 s.", "RPBE relaxation (10 atoms, 243 k-points, spin-polarised, 6 steps): 40 s on 16 vCPUs (Intel Xeon).", "RPBE single point with band energies, 4 runs (10 atoms, 576 k-points, spin-polarised): from 14 s (bands at 20 k-points) to 39 s (bands at 90 k-points) on 16 vCPUs, summing to 1.8 min.", "Together these used 80 vCPU-minutes."]}}